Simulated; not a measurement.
{"fragment": "Mo(CH3C(CH2)(CH3)N)((CH3)3CN)(N(CH3)2)2", "formula": "MoC12H29N4", "face": "Mo₅Si₃(110)", "about": "Part of a network of reactions for the thermal atomic layer deposition of Mo5Si3 on itself. The slab was cut from the crystal at rev-vdW-DF2's lattice (a = 9.661, c = 4.905 Å), and is 6.8 Å thick, with its lowest 39% of atoms held and Si outermost. In rev-vdW-DF2 it had the lowest surface energy of 18 endings of 3 low-index faces that aren't polar, each in its smallest cell, at chemical potentials midway between those of the film's equilibria with its two neighbouring solids. In rev-vdW-DF2's tests of this slab with Cl, CO and an adatom, a finer k-mesh than the energies' moved an energy of adsorption by up to 0.01 eV (0.7%), a wider cell (where the site was the same) by 0.010 eV (0.5%), and more held layers by 0.11 eV (5.8%), where the percentages are of those energies' mean size.", "method": "Plane-wave PAW DFT. rev-vdW-DF2 made the structures and vibrations, from starts that learned potentials proposed, and r²SCAN+rVV10, optB88-vdW and RPBE are single points on those structures. optB88-vdW is close kin to rev-vdW-DF2, so their agreement shows little, and RPBE has no dispersion, so it binds large fragments too weakly. A star marks what is adsorbed. Each fragment is alone in its cell on a clean face, where a film that grows is crowded and rough. Energies are electronic, with no zero-point energy unless they say so. The slab is Mo50Si40, with its lowest 35 atoms held, in a cell of 1.68 nm² by 25 Å, with a dipole correction. Its k-mesh is 2×2 shifted for structures and 3×3 shifted for energies, which are extrapolated from a Gaussian smearing of 0.2 eV. Each energy had a search for lower electronic states. rev-vdW-DF2's also tested for a magnet, and the other methods have spin only where it found one. Free molecules and solids were relaxed in rev-vdW-DF2 too, in cells and meshes of their own, and each method has one cutoff for them and the slab. Atoms count as bonded within 1.22 times the sum of their covalent radii plus 0.1 Å, and hollows of different stacking aren't told apart. Wavenumbers are with the slab held still, so by the reduced mass the stretch of a bond to one of its atoms is too low, by up to about half where that atom is much the lighter.", "search": "The learned potential PET-MAD relaxed 112 starts, which were made by docking it at random sites. It then tried 96 changes to the lowest. Another learned potential relaxed 144 more starts. DFT relaxed 2 of the proposed structures.", "known_errors": ["Against 9 binding energies of H, O and small molecules on Ru, Rh and Ir, derived from measurements, the mean absolute error was 0.33 eV (29% of the mean size) in rev-vdW-DF2, 0.49 (43%) in r²SCAN+rVV10, 0.33 (29%) in optB88-vdW and 0.29 (25%) in RPBE. In rev-vdW-DF2, all of them were too strong. RPBE's error is mostly that of NH₃ and two alkanes, which it binds too weakly or not at all. In rev-vdW-DF2, 7 differences between them of over 0.2 eV (0.61 on average) were 25% off, and 100% had the right sign. So rev-vdW-DF2 missed our pass mark (0.2 eV and 25%, with differences under 50% off and 85% right in sign). Trends between faces are barely tested. No measured case had a halogen, a precursor or a large ligand, or was on Mo or a compound.", "In all 26 whole reactions that were checked against tabulated enthalpies (of metal halides, carbonyls and RuO₄), all four methods put the way from the gaseous precursor to the film too far uphill, by a mean 1.6 to 1.9 eV a molecule (47% to 57% of the mean size). Their spread doesn't show this error, and how it's shared among the steps is unknown.", "A random 75 early fragments were searched again, about three times as hard and from another seed. In rev-vdW-DF2 that found a state over 0.1 eV lower (3% of a mean formation energy) in 6 of them, by at most 0.8 eV. The larger ones among them had had about 50 to 65 starts on PET-MAD, where later ones have 112."], "first_starts_that_became_something_else_on_PET-MAD": {"Mo(CH3C(CH2)(CH3)N)((CH3)3CN)(N(CH3)2)* + N(CH3)2*": 30, "Mo(cyclo[C(CH3)2CH2N])((CH3)3CN)(N(CH3)2)2*": 8, "Mo(cyclo[C(CH3)2CH2N])((CH3)3CN)(N(CH3)2)* + N(CH3)2*": 3, "Mo(CH3C(CH2)(CH3)N)(N(CH3)2)2* + (CH3)3CN*": 3, "others": 6}, "formation_energy_eV": {"reaction": "Mo(solid) + 12 CH4(g) + 4 NH3(g) → Mo(CH3C(CH2)(CH3)N)((CH3)3CN)(N(CH3)2)2* + 15.5 H2(g)", "rev-vdW-DF2": 8.38, "r²SCAN+rVV10": 9.54, "optB88-vdW": 8.03, "RPBE": 14.84, "range": "6.81 eV, 67% of their mean size (1.51 eV without RPBE)", "signs": "agree"}, "in_rev-vdW-DF2": {"bonded": "Mo to 2 Mo and 3 Si; C to 1 Si; N to 1 Mo and 1 Si; N to 1 Si; C to 1 Mo; H to 1 Mo; N to 1 Mo", "bonds_to_the_slab_Å": {"Mo1–Si(s)": [2.63, 2.63, 2.82], "Mo1–Mo(s)": [2.94, 3.29], "C2–Si(s)": [1.91], "N14–Si(s)": [1.82], "N14–Mo(s)": [2.35], "N28–Si(s)": [1.76], "C29–Mo(s)": [2.56], "H32–Mo(s)": [2.04], "N33–Mo(s)": [2.2]}, "own_bonds_Å": {"C2–C5": 1.53, "C5–C6": 1.54, "C5–C10": 1.53, "Mo1–N14": 2.15, "C5–N14": 1.52, "C15–C19": 1.53, "C19–C20": 1.54, "C19–C24": 1.54, "Mo1–N28": 2.0, "C19–N28": 1.5, "Mo1–N33": 2.27, "C29–N33": 1.45, "N33–C34": 1.47, "Mo1–N42": 2.0, "C38–N42": 1.45, "N42–C43": 1.45}, "bader_charge_e": -2.28, "bader_charges_e": {"Mo1": 1.48, "C2": -0.65, "C5": 0.31, "C6": 0.01, "C10": 0.03, "N14": -1.49, "C15": 0.02, "C19": 0.34, "C20": 0.01, "C24": 0.01, "N28": -1.45, "C29": 0.23, "N33": -1.06, "C34": 0.3, "C38": 0.33, "N42": -1.04, "C43": 0.32}, "work_function_eV": {"clean": 4.94, "with_it": 3.77}, "d_band_centre_of_the_bonded_atoms_when_clean_eV": -0.34, "largest_move_of_a_slab_atom_Å": 0.28, "poses_and_their_eV_above_it_on_the_structures_mesh": [["Mo to 2 Mo and 3 Si; C to 1 Si; N to 1 Mo and 1 Si; N to 1 Si; C to 1 Mo; H to 1 Mo; N to 1 Mo", 0.0], ["Mo to 2 Si; C to 1 Si; N to 1 Si (×2)", 0.07]], "structure_Å": "Mo1 0.00 0.00 1.21; C2 2.28 3.76 1.90; H3 3.07 4.30 2.45; H4 1.32 4.25 2.14; C5 2.26 2.27 2.25; C6 3.73 1.80 2.27; H7 3.83 0.72 2.40; H8 4.23 2.29 3.12; H9 4.26 2.09 1.36; C10 1.69 2.04 3.65; H11 1.72 0.98 3.93; H12 2.29 2.61 4.37; H13 0.66 2.39 3.72; N14 1.44 1.60 1.15; C15 -1.73 1.24 4.24; H16 -2.05 1.85 5.10; H17 -2.24 0.27 4.31; H18 -0.65 1.06 4.33; C19 -2.09 1.95 2.93; C20 -3.62 2.01 2.82; H21 -3.94 2.50 1.89; H22 -4.02 2.60 3.66; H23 -4.08 1.01 2.86; C24 -1.61 3.42 2.93; H25 -1.96 3.92 3.84; H26 -2.03 3.95 2.06; H27 -0.52 3.52 2.87; N28 -1.50 1.20 1.78; C29 -0.99 -2.99 1.47; H30 -1.71 -3.78 1.17; H31 -0.69 -3.26 2.50; H32 0.02 -3.07 0.95; N33 -1.54 -1.66 1.34; C34 -2.72 -1.64 2.23; H35 -3.12 -0.63 2.30; H36 -3.51 -2.32 1.86; H37 -2.44 -1.98 3.24; C38 0.42 -1.58 3.85; H39 -0.66 -1.46 3.90; H40 0.85 -1.05 4.73; H41 0.69 -2.65 3.98; N42 0.97 -1.02 2.63; C43 2.40 -1.31 2.59; H44 2.86 -0.89 1.68; H45 2.92 -0.92 3.48; H46 2.56 -2.41 2.56; Mo(s) -0.21 0.98 -1.93; Si(s) 0.96 -1.14 -0.95; Mo(s) -1.83 -1.16 -0.78; Si(s) 0.36 2.53 0.02; Si(s) -1.90 1.43 0.08; Si(s) 2.55 3.94 0.03; Mo(s) 2.46 1.20 -0.93; Mo(s) -0.47 -3.59 -0.96"}, "run_times": ["a search for a fragment's poses with the learned potential PET-MAD (136 atoms): 2,132 s on 16 vCPUs (Intel Xeon).", "relaxations with a learned potential, and not DFT (136 atoms): 50 s on one shared H100.", "rev-vdW-DF2 relaxation of a slab, 3 runs (90 to 136 atoms): 49 to 778 s each on 16 vCPUs (AMD EPYC, Intel Xeon).", "rev-vdW-DF2 single point on a slab, with a search for lower electronic states, 4 runs (90 to 136 atoms): 79 to 846 s each on 16 vCPUs (AMD EPYC, Intel Xeon).", "r²SCAN+rVV10 single point on a slab, with a search for lower electronic states, 2 runs (90 to 136 atoms): 182 to 378 s each on 16 vCPUs (AMD EPYC, Intel Xeon).", "optB88-vdW single point on a slab, with a search for lower electronic states, 2 runs (90 to 136 atoms): 82 to 248 s each on 16 vCPUs (AMD EPYC, Intel Xeon).", "RPBE single point on a slab, with a search for lower electronic states, 2 runs (90 to 136 atoms): 86 to 156 s each on 16 vCPUs (AMD EPYC, Intel Xeon).", "rev-vdW-DF2 force constants of an adsorbate by finite differences in the DFT code, 8 runs (136 atoms): 631 to 1,838 s each on 16 vCPUs (AMD EPYC, Intel Xeon)."]}